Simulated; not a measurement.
{"formula": "Cs2Mg(SCN)4·2H2O", "space_group": "C2/c", "property": "infrared spectrum", "method": {"name": "r²SCAN+rVV10, from the harmonic vibrations at Γ and the Born charges, with the response to a field in r²SCAN", "program": "dft", "known_error": "In our tests of r²SCAN on 200 measured infrared and Raman lines of 41 crystals, half of the frequencies were within 1.6% and nine in ten within 7%, soft ones worst, but no intensity was compared with a measurement."}, "notes": ["By symmetry, the optical modes are 30Ag + 30Bg, seen in Raman spectra alone; and 32Au + 31Bu, seen in infrared spectra alone.", "Only a few kinds of bond are examined in naming a mode's motion, so it may also stretch others.", "The lines are at their harmonic, transverse frequencies. Stability away from Γ wasn't calculated. Intensities are areas, averaged over directions and for a mole of the formula as it's written. A relative one has the largest as 100, and is null where symmetry forbids the line. Brackets give the direction of the field that is absorbed. Only the main shares of the kinetic energy are given.", "Harmonic stretches of bonds to H lie several per cent above the real ones.", "The remaining notes are on the crystal's structure and ground state.", "The gap in r²SCAN+rVV10 is typically 20 to 30% too narrow, by our tests."], "caution": "Some of these results are doubtful; see the notes after them.", "values": {"infrared_active_lines": 63, "strongest_line_cm-1": 2125, "its_intensity_km_per_mol": 2023, "total_intensity_km_per_mol": 10345, "highest_polar_longitudinal_frequency_cm-1": 3741, "lines": [{"frequency_cm-1": 38, "symmetry": "Bu (⊥ b)", "relative_intensity": 0, "raman_active": false, "kinetic_energy": "Cs 45%, S 32%"}, {"frequency_cm-1": 44, "symmetry": "Bg", "relative_intensity": null, "raman_active": true, "kinetic_energy": "Cs 58%, S 17%"}, {"frequency_cm-1": 45, "symmetry": "Ag", "relative_intensity": null, "raman_active": true, "kinetic_energy": "Cs 88%"}, {"frequency_cm-1": 49, "symmetry": "Au (∥ b)", "relative_intensity": 0, "raman_active": false, "kinetic_energy": "Cs 92%"}, {"frequency_cm-1": 51, "symmetry": "Ag", "relative_intensity": null, "raman_active": true, "kinetic_energy": "Cs 85%"}, {"frequency_cm-1": 53, "symmetry": "Bu (⊥ b)", "relative_intensity": 0, "raman_active": false, "kinetic_energy": "S 59%"}, {"frequency_cm-1": 54, "symmetry": "Au (∥ b)", "relative_intensity": 0, "raman_active": false, "kinetic_energy": "Cs 78%, S 18%"}, {"frequency_cm-1": 54, "symmetry": "Bg", "relative_intensity": null, "raman_active": true, "kinetic_energy": "Cs 77%"}, {"frequency_cm-1": 55, "symmetry": "Bu (⊥ b)", "relative_intensity": 0, "raman_active": false, "kinetic_energy": "Cs 27%, S 22%, N 19%"}, {"frequency_cm-1": 55, "symmetry": "Ag", "relative_intensity": null, "raman_active": true, "kinetic_energy": "Cs 92%"}, {"frequency_cm-1": 58, "symmetry": "Bg", "relative_intensity": null, "raman_active": true, "kinetic_energy": "Cs 35%, N 24%, O 17%"}, {"frequency_cm-1": 61, "symmetry": "Bg", "relative_intensity": null, "raman_active": true, "kinetic_energy": "Cs 82%"}, {"frequency_cm-1": 72, "symmetry": "Au (∥ b)", "relative_intensity": 0, "raman_active": false, "kinetic_energy": "S 52%, N 15%", "motion": "shifts SCN groups"}, {"frequency_cm-1": 74, "symmetry": "Bg", "relative_intensity": null, "raman_active": true, "kinetic_energy": "S 60%, Cs 31%"}, {"frequency_cm-1": 74, "symmetry": "Bu (⊥ b)", "relative_intensity": 2, "raman_active": false, "kinetic_energy": "Cs 38%, S 35%"}, {"frequency_cm-1": 74, "symmetry": "Au (∥ b)", "relative_intensity": 0, "raman_active": false, "kinetic_energy": "S 43%, Cs 29%"}, {"frequency_cm-1": 75, "symmetry": "Bu (⊥ b)", "relative_intensity": 0, "raman_active": false, "kinetic_energy": "Cs 56%"}, {"frequency_cm-1": 81, "symmetry": "Au (∥ b)", "relative_intensity": 0, "raman_active": false, "kinetic_energy": "S 54%, Cs 27%"}, {"frequency_cm-1": 83, "symmetry": "Bg", "relative_intensity": null, "raman_active": true, "kinetic_energy": "S 53%, N 22%"}, {"frequency_cm-1": 89, "symmetry": "Bu (⊥ b)", "relative_intensity": 0, "raman_active": false, "kinetic_energy": "S 59%", "motion": "shifts SCN groups"}, {"frequency_cm-1": 90, "symmetry": "Au (∥ b)", "relative_intensity": 0, "raman_active": false, "kinetic_energy": "S 59%", "motion": "shifts SCN groups"}, {"frequency_cm-1": 90, "symmetry": "Ag", "relative_intensity": null, "raman_active": true, "kinetic_energy": "S 56%"}, {"frequency_cm-1": 96, "symmetry": "Ag", "relative_intensity": null, "raman_active": true, "kinetic_energy": "S 53%, O 18%, N 15%"}, {"frequency_cm-1": 100, "symmetry": "Ag", "relative_intensity": null, "raman_active": true, "kinetic_energy": "S 79%"}, {"frequency_cm-1": 103, "symmetry": "Au (∥ b)", "relative_intensity": 0, "raman_active": false, "kinetic_energy": "S 27%, N 27%, Mg 19%"}, {"frequency_cm-1": 104, "symmetry": "Bu (⊥ b)", "relative_intensity": 1, "raman_active": false, "kinetic_energy": "S 72%"}, {"frequency_cm-1": 105, "symmetry": "Bg", "relative_intensity": null, "raman_active": true, "kinetic_energy": "S 45%, N 39%", "motion": "shifts SCN groups"}, {"frequency_cm-1": 107, "symmetry": "Ag", "relative_intensity": null, "raman_active": true, "kinetic_energy": "N 33%, O 32%, S 19%"}, {"frequency_cm-1": 108, "symmetry": "Ag", "relative_intensity": null, "raman_active": true, "kinetic_energy": "N 45%, S 26%"}, {"frequency_cm-1": 111, "symmetry": "Au (∥ b)", "relative_intensity": 0, "raman_active": false, "kinetic_energy": "S 43%, N 22%, O 17%"}, {"frequency_cm-1": 112, "symmetry": "Bg", "relative_intensity": null, "raman_active": true, "kinetic_energy": "S 71%", "motion": "shifts SCN groups"}, {"frequency_cm-1": 113, "symmetry": "Bg", "relative_intensity": null, "raman_active": true, "kinetic_energy": "N 37%, S 26%, O 21%"}, {"frequency_cm-1": 121, "symmetry": "Au (∥ b)", "relative_intensity": 0, "raman_active": false, "kinetic_energy": "S 82%", "motion": "shifts SCN groups"}, {"frequency_cm-1": 121, "symmetry": "Bu (⊥ b)", "relative_intensity": 1, "raman_active": false, "kinetic_energy": "S 63%", "motion": "shifts SCN groups"}, {"frequency_cm-1": 123, "symmetry": "Ag", "relative_intensity": null, "raman_active": true, "kinetic_energy": "S 55%, N 28%"}, {"frequency_cm-1": 132, "symmetry": "Bg", "relative_intensity": null, "raman_active": true, "kinetic_energy": "S 88%", "motion": "shifts SCN groups"}, {"frequency_cm-1": 132, "symmetry": "Bu (⊥ b)", "relative_intensity": 0, "raman_active": false, "kinetic_energy": "N 52%, S 25%", "motion": "turns SCN groups"}, {"frequency_cm-1": 137, "symmetry": "Ag", "relative_intensity": null, "raman_active": true, "kinetic_energy": "S 81%"}, {"frequency_cm-1": 140, "symmetry": "Au (∥ b)", "relative_intensity": 5, "raman_active": false, "kinetic_energy": "O 30%, S 28%, N 19%"}, {"frequency_cm-1": 143, "symmetry": "Bu (⊥ b)", "relative_intensity": 0, "raman_active": false, "kinetic_energy": "O 35%, S 22%, H 17%"}, {"frequency_cm-1": 144, "symmetry": "Au (∥ b)", "relative_intensity": 4, "raman_active": false, "kinetic_energy": "N 52%, O 18%"}, {"frequency_cm-1": 155, "symmetry": "Bu (⊥ b)", "relative_intensity": 0, "raman_active": false, "kinetic_energy": "O 61%, N 18%", "motion": "shifts H₂O groups"}, {"frequency_cm-1": 156, "symmetry": "Bg", "relative_intensity": null, "raman_active": true, "kinetic_energy": "S 45%, N 21%", "motion": "shifts SCN groups"}, {"frequency_cm-1": 157, "symmetry": "Ag", "relative_intensity": null, "raman_active": true, "kinetic_energy": "O 39%, S 26%"}, {"frequency_cm-1": 165, "symmetry": "Bg", "relative_intensity": null, "raman_active": true, "kinetic_energy": "O 34%, N 25%, S 20%"}, {"frequency_cm-1": 168, "symmetry": "Au (∥ b)", "relative_intensity": 0, "raman_active": false, "kinetic_energy": "O 58%, N 24%", "motion": "shifts H₂O groups"}, {"frequency_cm-1": 170, "symmetry": "Bu (⊥ b)", "relative_intensity": 0, "raman_active": false, "kinetic_energy": "N 62%, C 16%", "motion": "turns SCN groups"}, {"frequency_cm-1": 171, "symmetry": "Ag", "relative_intensity": null, "raman_active": true, "kinetic_energy": "S 37%, N 37%, C 18%", "motion": "shifts SCN groups"}, {"frequency_cm-1": 187, "symmetry": "Au (∥ b)", "relative_intensity": 0, "raman_active": false, "kinetic_energy": "N 51%, S 16%, C 15%"}, {"frequency_cm-1": 190, "symmetry": "Bg", "relative_intensity": null, "raman_active": true, "kinetic_energy": "S 30%, N 29%, O 19%"}, {"frequency_cm-1": 191, "symmetry": "Ag", "relative_intensity": null, "raman_active": true, "kinetic_energy": "S 38%, N 31%, C 16%", "motion": "shifts SCN groups"}, {"frequency_cm-1": 202, "symmetry": "Ag", "relative_intensity": null, "raman_active": true, "kinetic_energy": "O 41%, N 39%"}, {"frequency_cm-1": 206, "symmetry": "Bg", "relative_intensity": null, "raman_active": true, "kinetic_energy": "N 50%, O 23%"}, {"frequency_cm-1": 208, "symmetry": "Au (∥ b)", "relative_intensity": 0, "raman_active": false, "kinetic_energy": "N 43%, O 20%, C 16%"}, {"frequency_cm-1": 213, "symmetry": "Bu (⊥ b)", "relative_intensity": 2, "raman_active": false, "kinetic_energy": "N 51%, O 18%, C 16%"}, {"frequency_cm-1": 222, "symmetry": "Au (∥ b)", "relative_intensity": 0, "raman_active": false, "kinetic_energy": "N 50%, O 18%, C 16%"}, {"frequency_cm-1": 225, "symmetry": "Bg", "relative_intensity": null, "raman_active": true, "kinetic_energy": "N 70%, C 22%", "motion": "turns SCN groups"}, {"frequency_cm-1": 227, "symmetry": "Bu (⊥ b)", "relative_intensity": 6, "raman_active": false, "kinetic_energy": "N 43%, O 23%, Mg 17%"}, {"frequency_cm-1": 227, "symmetry": "Ag", "relative_intensity": null, "raman_active": true, "kinetic_energy": "N 72%, C 20%", "motion": "turns SCN groups"}, {"frequency_cm-1": 289, "symmetry": "Bg", "relative_intensity": null, "raman_active": true, "kinetic_energy": "O 82%", "motion": "shifts H₂O groups"}, {"frequency_cm-1": 293, "symmetry": "Ag", "relative_intensity": null, "raman_active": true, "kinetic_energy": "O 81%", "motion": "shifts H₂O groups"}, {"frequency_cm-1": 304, "symmetry": "Bu (⊥ b)", "relative_intensity": 4, "raman_active": false, "kinetic_energy": "Mg 70%", "motion": "stretches Mg–N"}, {"frequency_cm-1": 306, "symmetry": "Au (∥ b)", "relative_intensity": 4, "raman_active": false, "kinetic_energy": "Mg 75%", "motion": "stretches Mg–N"}, {"frequency_cm-1": 334, "symmetry": "Bu (⊥ b)", "relative_intensity": 23, "raman_active": false, "kinetic_energy": "Mg 60%, H 20%", "motion": "stretches Mg–N"}, {"frequency_cm-1": 347, "symmetry": "Au (∥ b)", "relative_intensity": 3, "raman_active": false, "kinetic_energy": "Mg 75%", "motion": "stretches Mg–N"}, {"frequency_cm-1": 353, "symmetry": "Bg", "relative_intensity": null, "raman_active": true, "kinetic_energy": "H 85%", "motion": "turns H₂O groups"}, {"frequency_cm-1": 372, "symmetry": "Bu (⊥ b)", "relative_intensity": 12, "raman_active": false, "kinetic_energy": "H 62%, Mg 27%", "motion": "turns H₂O groups"}, {"frequency_cm-1": 385, "symmetry": "Au (∥ b)", "relative_intensity": 4, "raman_active": false, "kinetic_energy": "Mg 47%, O 32%, H 20%", "motion": "stretches Mg–O"}, {"frequency_cm-1": 391, "symmetry": "Bu (⊥ b)", "relative_intensity": 7, "raman_active": false, "kinetic_energy": "Mg 56%, O 38%", "motion": "stretches Mg–O"}, {"frequency_cm-1": 408, "symmetry": "Ag", "relative_intensity": null, "raman_active": true, "kinetic_energy": "H 76%, O 17%", "motion": "turns H₂O groups"}, {"frequency_cm-1": 422, "symmetry": "Au (∥ b)", "relative_intensity": 32, "raman_active": false, "kinetic_energy": "H 57%, O 20%, Mg 19%", "motion": "turns H₂O groups"}, {"frequency_cm-1": 471, "symmetry": "Bu (⊥ b)", "relative_intensity": 17, "raman_active": false, "kinetic_energy": "H 42%, C 38%"}, {"frequency_cm-1": 478, "symmetry": "Bg", "relative_intensity": null, "raman_active": true, "kinetic_energy": "C 45%, H 35%", "motion": "bends SCN groups"}, {"frequency_cm-1": 482, "symmetry": "Ag", "relative_intensity": null, "raman_active": true, "kinetic_energy": "C 71%, N 23%", "motion": "bends SCN groups"}, {"frequency_cm-1": 483, "symmetry": "Au (∥ b)", "relative_intensity": 0, "raman_active": false, "kinetic_energy": "C 71%, N 24%", "motion": "bends SCN groups"}, {"frequency_cm-1": 487, "symmetry": "Bg", "relative_intensity": null, "raman_active": true, "kinetic_energy": "C 72%, N 22%", "motion": "bends SCN groups"}, {"frequency_cm-1": 488, "symmetry": "Bu (⊥ b)", "relative_intensity": 1, "raman_active": false, "kinetic_energy": "C 71%, N 23%", "motion": "bends SCN groups"}, {"frequency_cm-1": 491, "symmetry": "Ag", "relative_intensity": null, "raman_active": true, "kinetic_energy": "C 72%, N 21%", "motion": "bends SCN groups"}, {"frequency_cm-1": 492, "symmetry": "Au (∥ b)", "relative_intensity": 0, "raman_active": false, "kinetic_energy": "C 71%, N 23%", "motion": "bends SCN groups"}, {"frequency_cm-1": 492, "symmetry": "Bu (⊥ b)", "relative_intensity": 2, "raman_active": false, "kinetic_energy": "C 69%, N 21%", "motion": "bends SCN groups"}, {"frequency_cm-1": 494, "symmetry": "Bg", "relative_intensity": null, "raman_active": true, "kinetic_energy": "C 72%, N 19%", "motion": "bends SCN groups"}, {"frequency_cm-1": 502, "symmetry": "Bg", "relative_intensity": null, "raman_active": true, "kinetic_energy": "C 50%, H 25%, N 19%", "motion": "bends SCN groups"}, {"frequency_cm-1": 506, "symmetry": "Ag", "relative_intensity": null, "raman_active": true, "kinetic_energy": "C 73%, N 19%", "motion": "bends SCN groups"}, {"frequency_cm-1": 506, "symmetry": "Au (∥ b)", "relative_intensity": 0, "raman_active": false, "kinetic_energy": "C 73%, N 19%", "motion": "bends SCN groups"}, {"frequency_cm-1": 507, "symmetry": "Bu (⊥ b)", "relative_intensity": 0, "raman_active": false, "kinetic_energy": "C 69%, N 20%", "motion": "bends SCN groups"}, {"frequency_cm-1": 507, "symmetry": "Au (∥ b)", "relative_intensity": 0, "raman_active": false, "kinetic_energy": "C 73%, N 22%", "motion": "bends SCN groups"}, {"frequency_cm-1": 507, "symmetry": "Bg", "relative_intensity": null, "raman_active": true, "kinetic_energy": "C 53%, H 24%, N 16%", "motion": "bends SCN groups"}, {"frequency_cm-1": 507, "symmetry": "Ag", "relative_intensity": null, "raman_active": true, "kinetic_energy": "C 71%, N 23%", "motion": "bends SCN groups"}, {"frequency_cm-1": 513, "symmetry": "Bu (⊥ b)", "relative_intensity": 15, "raman_active": false, "kinetic_energy": "C 44%, H 29%, N 16%", "motion": "bends SCN groups"}, {"frequency_cm-1": 604, "symmetry": "Bu (⊥ b)", "relative_intensity": 6, "raman_active": false, "kinetic_energy": "H 93%", "motion": "turns H₂O groups"}, {"frequency_cm-1": 604, "symmetry": "Bg", "relative_intensity": null, "raman_active": true, "kinetic_energy": "H 94%", "motion": "turns H₂O groups"}, {"frequency_cm-1": 606, "symmetry": "Ag", "relative_intensity": null, "raman_active": true, "kinetic_energy": "H 92%", "motion": "turns H₂O groups"}, {"frequency_cm-1": 624, "symmetry": "Au (∥ b)", "relative_intensity": 7, "raman_active": false, "kinetic_energy": "H 88%", "motion": "turns H₂O groups"}, {"frequency_cm-1": 638, "symmetry": "Ag", "relative_intensity": null, "raman_active": true, "kinetic_energy": "H 95%", "motion": "turns H₂O groups"}, {"frequency_cm-1": 645, "symmetry": "Au (∥ b)", "relative_intensity": 1, "raman_active": false, "kinetic_energy": "H 93%", "motion": "turns H₂O groups"}, {"frequency_cm-1": 823, "symmetry": "Bg", "relative_intensity": null, "raman_active": true, "kinetic_energy": "S 40%, N 39%, C 21%", "motion": "stretches C–S"}, {"frequency_cm-1": 824, "symmetry": "Ag", "relative_intensity": null, "raman_active": true, "kinetic_energy": "S 40%, N 39%, C 21%", "motion": "stretches C–S"}, {"frequency_cm-1": 827, "symmetry": "Bu (⊥ b)", "relative_intensity": 0, "raman_active": false, "kinetic_energy": "S 39%, N 39%, C 21%", "motion": "stretches C–S"}, {"frequency_cm-1": 829, "symmetry": "Au (∥ b)", "relative_intensity": 0, "raman_active": false, "kinetic_energy": "S 40%, N 39%, C 21%", "motion": "stretches C–S"}, {"frequency_cm-1": 844, "symmetry": "Bg", "relative_intensity": null, "raman_active": true, "kinetic_energy": "N 40%, S 39%, C 21%", "motion": "stretches C–S"}, {"frequency_cm-1": 845, "symmetry": "Ag", "relative_intensity": null, "raman_active": true, "kinetic_energy": "N 40%, S 39%, C 21%", "motion": "stretches C–S"}, {"frequency_cm-1": 849, "symmetry": "Bu (⊥ b)", "relative_intensity": 0, "raman_active": false, "kinetic_energy": "N 39%, S 38%, C 21%", "motion": "stretches C–S"}, {"frequency_cm-1": 851, "symmetry": "Au (∥ b)", "relative_intensity": 0, "raman_active": false, "kinetic_energy": "N 40%, S 38%, C 21%", "motion": "stretches C–S"}, {"frequency_cm-1": 1594, "symmetry": "Bg", "relative_intensity": null, "raman_active": true, "kinetic_energy": "H 92%", "motion": "bends H₂O groups"}, {"frequency_cm-1": 1601, "symmetry": "Bu (⊥ b)", "relative_intensity": 16, "raman_active": false, "kinetic_energy": "H 93%", "motion": "bends H₂O groups"}, {"frequency_cm-1": 1605, "symmetry": "Ag", "relative_intensity": null, "raman_active": true, "kinetic_energy": "H 92%", "motion": "bends H₂O groups"}, {"frequency_cm-1": 1607, "symmetry": "Au (∥ b)", "relative_intensity": 2, "raman_active": false, "kinetic_energy": "H 92%", "motion": "bends H₂O groups"}, {"frequency_cm-1": 2103, "symmetry": "Bg", "relative_intensity": null, "raman_active": true, "kinetic_energy": "C 60%, N 39%", "motion": "stretches C–N"}, {"frequency_cm-1": 2108, "symmetry": "Bu (⊥ b)", "relative_intensity": 5, "raman_active": false, "kinetic_energy": "C 60%, N 40%", "motion": "stretches C–N"}, {"frequency_cm-1": 2111, "symmetry": "Ag", "relative_intensity": null, "raman_active": true, "kinetic_energy": "C 60%, N 39%", "motion": "stretches C–N"}, {"frequency_cm-1": 2117, "symmetry": "Au (∥ b)", "relative_intensity": 64, "raman_active": false, "kinetic_energy": "C 60%, N 39%", "motion": "stretches C–N"}, {"frequency_cm-1": 2125, "symmetry": "Bu (⊥ b)", "relative_intensity": 100, "raman_active": false, "kinetic_energy": "C 60%, N 39%", "motion": "stretches C–N"}, {"frequency_cm-1": 2129, "symmetry": "Ag", "relative_intensity": null, "raman_active": true, "kinetic_energy": "C 60%, N 40%", "motion": "stretches C–N"}, {"frequency_cm-1": 2131, "symmetry": "Bg", "relative_intensity": null, "raman_active": true, "kinetic_energy": "C 60%, N 40%", "motion": "stretches C–N"}, {"frequency_cm-1": 2133, "symmetry": "Au (∥ b)", "relative_intensity": 18, "raman_active": false, "kinetic_energy": "C 60%, N 39%", "motion": "stretches C–N"}, {"frequency_cm-1": 3526, "symmetry": "Bu (⊥ b)", "relative_intensity": 6, "raman_active": false, "kinetic_energy": "H 95%", "motion": "stretches O–H"}, {"frequency_cm-1": 3527, "symmetry": "Bg", "relative_intensity": null, "raman_active": true, "kinetic_energy": "H 95%", "motion": "stretches O–H"}, {"frequency_cm-1": 3528, "symmetry": "Ag", "relative_intensity": null, "raman_active": true, "kinetic_energy": "H 95%", "motion": "stretches O–H"}, {"frequency_cm-1": 3531, "symmetry": "Au (∥ b)", "relative_intensity": 93, "raman_active": false, "kinetic_energy": "H 95%", "motion": "stretches O–H"}, {"frequency_cm-1": 3737, "symmetry": "Ag", "relative_intensity": null, "raman_active": true, "kinetic_energy": "H 94%", "motion": "stretches O–H"}, {"frequency_cm-1": 3738, "symmetry": "Au (∥ b)", "relative_intensity": 28, "raman_active": false, "kinetic_energy": "H 94%", "motion": "stretches O–H"}, {"frequency_cm-1": 3738, "symmetry": "Bu (⊥ b)", "relative_intensity": 14, "raman_active": false, "kinetic_energy": "H 94%", "motion": "stretches O–H"}, {"frequency_cm-1": 3738, "symmetry": "Bg", "relative_intensity": null, "raman_active": true, "kinetic_energy": "H 94%", "motion": "stretches O–H"}]}, "structure": {"cell": {"a": 15.512, "b": 11.355, "c": 11.187, "beta": 133.22}, "sites": [["Cs", "8f", 0.1472, 0.3679, 0.1597], ["Mg", "4a", 0, 0, 0], ["C", "8f", 0.0973, 0.2413, 0.4668], ["C", "8f", 0.2422, 0.1211, 0.117], ["O", "8f", 0.1078, 0.0525, 0.7471], ["N", "8f", 0.0553, 0.1512, 0.4578], ["N", "8f", 0.1484, 0.0911, 0.0616], ["H", "8f", 0.108, 0.1349, 0.772], ["H", "8f", 0.1119, 0.0067, 0.8238], ["S", "8f", 0.1267, 0.3417, 0.8045], ["S", "8f", 0.1523, 0.3674, 0.4817]], "relaxed_in": "r²SCAN+rVV10", "starting_structure": "a calculated one from the Materials Cloud three-dimensional crystals database, as copied in the data set Massive Atomic Diversity"}, "ground_state": {"method": "r²SCAN+rVV10", "program": "dft", "energy_above_hull_meV_per_atom": 99, "magnetic_order": "none"}, "notes_on_the_results": {"notes": ["The second strongest line, at 3531 cm⁻¹, is 93% as strong as the strongest, so a small error could make them change places.", "The Born charges, as means over directions and each element's atoms, are 1.30 for Cs, 2.76 for Mg, 0.75 for C, −1.15 for O, −1.31 for N, 0.56 for H and −0.77 for S. A line's dipole needn't follow from the mean Born charges, since their principal values run from 2.00 to 3.30 for Mg, from −0.19 to 2.56 for C, from −1.50 to −0.82 for O, from −2.54 to −0.59 for N, from 0.28 to 1.09 for H and from −1.43 to −0.35 for S."]}, "run_times": {"this_property": ["r²SCAN+rVV10 finite-difference Γ-point phonons with their ground state (42 atoms, 16 k-points): 14 min on 16 vCPUs (Intel Xeon).", "r²SCAN DFPT permittivity and Born charges with their ground state (42 atoms, 16 k-points, further k-points of its own for the field's response): 47 s on 16 vCPUs (Intel Xeon).", "Together these used 3.9 vCPU-hours."]}}